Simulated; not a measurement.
{"title": "On bare NiO(100), B(CH₃)₃ converts the oxide: one Ni atom leaves with CH₃ ligands, and the rest of the reagent stays", "sort": "conversion", "process": "A model of a step in thermal atomic layer etching. Materials and reagents are varied systematically, so this pair needn't be a known or workable etch.", "surface": "bare NiO(100). The reacting atom is one of the top Ni atoms, chosen for its low coordination. It starts with 5 O as neighbours.", "notation": "Each energy is that of its equation's right side less the left, so it's negative where energy is released. What isn't in square brackets is a gas.", "series": [{"series": "On oxides, B(CH₃)₃ converts the oxide: a metal atom leaves with CH₃ ligands, and the rest of the reagent stays", "what_changes": "the surface", "here": "bare NiO(100)"}, {"series": "On the (100) face of a rock-salt oxide, B(CH₃)₃ converts the oxide: a metal atom leaves with CH₃ ligands, and the rest of the reagent stays", "what_changes": "the compound", "here": "NiO"}, {"series": "On bare NiO(100), a reagent converts the oxide: one Ni atom leaves with CH₃ ligands, and the rest of the reagent stays", "what_changes": "the reagent", "here": "B(CH₃)₃"}, {"series": "On bare NiO(100), M(CH₃)₃ converts the oxide: one Ni atom leaves with CH₃ ligands, and the rest of the reagent stays", "what_changes": "the central atom M", "here": "B"}], "method": {"slab": "The slab was cut from the crystal, at r²SCAN+rVV10's lattice, as a stoichiometric and nonpolar one whose ending the learned potential PET-MAD chose. Both its sides were relaxed in r²SCAN+rVV10 before its lowest atoms were held. Its ions start in high spin, in an antiferromagnetic order. The searches for lower electronic states keep that order, and no Hubbard U is used. For this record DFT relaxed all but the 64 held atoms of the slab's 160 (Ni₈₀O₈₀), in a periodic cell of 11.75 by 12.08 Å at 76° (1.38 nm²) that is 27.5 Å high.", "dft": "Plane-wave PAW DFT in our DFT code, with a cutoff of 570 eV (around which the plane waves fade out), the Γ point alone, Gaussian smearing of 0.02 eV and a dipole correction. Each gas is one molecule in a box, at the same cutoff. Structures were converged on r²SCAN+rVV10's own forces, to 0.03 eV/Å unless a doubt says otherwise, by our optimiser, in which a learned potential only chooses the next point. Each energy is then a single point with a search for lower electronic states, magnetic ones included. The values in HSE06-D3(BJ), rev-vdW-DF2, RPBE and ωB97M-V are such single points on r²SCAN+rVV10's structures, and not those methods' own minima or saddles. RPBE has no dispersion term, so can put a state that dispersion binds, as it does a large adsorbed molecule, far too high. VASP 6.6.1 repeated r²SCAN+rVV10's single points, with its own PAW datasets and a cutoff of 600 eV.", "search": "Each changed surface was searched with the potential PET-MAD-S 1.6, learned from r²SCAN without spin, with D3(BJ) added, in 432 relaxations from random starts, short hot dynamics, ligands placed anew and hops of anions. That potential was shown Mg in place of Ni. The lowest forms were then annealed and ranked again by a second learned potential, for further starts. Only forms in which every ligand is whole and bonded to some metal atom or the new centre, and no other metal atom has moved by over 1.6 Å, were counted. Those counts include a deeper search, from new starts and with more moves of anions, for the surface with 1 B in place of its Ni atom, and 1 CH₃ adsorbed. Molecules' shapes and spins were searched with the learned potential OrbMol-v2. DFT relaxed the lowest one or few of each, and its own lowest is given. A lower form may exist."}, "known_errors": ["This sort of step hasn't been checked against measurements on surfaces.", "A search with twice the effort and another seed led DFT to a form of one of the changed surfaces over 0.1 eV lower in 11 of 46 repeated cases (by up to 1.33 eV). Those repeats were made without any deeper search. On halides, slabs with 1.5 to 2.1 times the atoms changed 12 cases' energies by 0.076 eV on average (2.1% of their mean size), and by at most 0.22. VASP, on the same structures and where it found the same total moments, changed 26 cases' energies by 0.035 eV on average (1.3% of their mean size), and by at most 0.18. A finer k-mesh changed 24 cases' energies by 0.007 eV on average (0.2% of their mean size), and by at most 0.08.", "With two or more ligands on the atom, one search alone can miss a far lower form. ", "Molecules and crystals passed our check of the changes between like cases, against measured or tabulated enthalpies, which include the vibrations that these energies lack. r²SCAN+rVV10's mean errors, with their shares of the enthalpies' mean size, were 0.17 eV (5%) for 19 sublimations of halides, 0.10 eV (9%) for 13 gaseous dimers and adducts, 0.31 eV (33%) for 9 gas reactions that each exchange two to four F for Cl (half of it from InF₃ alone) and 0.33 eV (35%) for 4 reactions that form gaseous acetylacetonates. In the first two groups its values mostly lie above the enthalpies. On r²SCAN+rVV10's structures the four shares were 4, 8, 50 and 52% in HSE06-D3(BJ); 11, 10, 39 and 46% in rev-vdW-DF2; 43, 42, 41 and 53% in RPBE; 4, 5, 35 and 24% in ωB97M-V.", "Energies are electronic ones, extrapolated to no smearing, with no zero-point, thermal or entropy terms and no spin–orbit coupling. They hold for this slab and coverage, and the slab's size wasn't varied for this case.", "These are differences between minima. No barrier was calculated, nor any decomposition of the ligands, and each gas is the one written molecule, though some would condense or form larger ones.", "A conversion counts from the free reagent and the bare surface, so it includes the binding of all that stays. The merely adsorbed reagent may lie far lower, so a negative value doesn't show that the oxide is etched."], "values": [{"quantity": "energy of the conversion", "definition": "[the starting surface] + B(CH₃)₃ → [the surface with 1 B in place of its Ni atom, and 1 CH₃ adsorbed] + Ni(CH₃)₂", "eV": {"r²SCAN+rVV10": 2.49, "HSE06-D3(BJ)": 2.81, "rev-vdW-DF2": 1.03, "RPBE": 1.17, "ωB97M-V": 2.87, "r²SCAN+rVV10 in VASP": 2.72}, "agreement": "The 4 methods with dispersion agree on the sign, and span 1.84 eV, or 74% of r²SCAN+rVV10's value. RPBE, without dispersion, has the same sign as r²SCAN+rVV10."}], "notes": ["For Ni(CH₃)₂, a form whose total moment is 2 μB larger lies only 0.15 eV higher in r²SCAN+rVV10. The other methods didn't calculate it.", "HSE06-D3(BJ)'s values are less sure, since the program warned of the starting surface and the surface with 1 B in place of its Ni atom, and 1 CH₃ adsorbed (dispersion reference change).", "D3's coefficients for Ni switch near these structures, by a step of about 0.07 eV for each such atom, so HSE06-D3(BJ)'s values, and any that build on them, are less sure."], "states": {"about": "All of these are r²SCAN+rVV10's, unless a key names another method. An atom's number is its place in the cell, and a bonded neighbour is any atom within about 1.3 times the sum of the covalent radii. Atoms' moments are Hirshfeld's. A slab's gap and edges are those of the whole thin slab at its k-points, surface states and underside included, so they aren't the material's own. Where a molecule has no bound empty level, its LUMO is a state of its box. The dipole is the whole cell's, and is positive where its positive end is on top. Numbers differ from state to state. Positions are those of the reacting atom, its ligands and their bonded neighbours, or of the atoms around a vacancy, with the vacuum along +z.", "each": [{"state": "the starting surface", "formula": "Ni₈₀O₈₀", "bonded_neighbours_Å": {"Ni76": "O123 2.05, O131 2.07, O142 2.07, O139 2.08, O138 2.08"}, "bonds_that_tie_it_to_the_surface_Å": {"Ni76": [2.05, 2.07, 2.07, 2.08, 2.08]}, "bader_charges_e": {"Ni76": 1.24}, "moments_muB": {"cell": 0.0, "Ni76": -1.6, "sizes on the other Ni": "1.55 to 1.60"}, "gap_eV": {"r²SCAN+rVV10": 1.92, "HSE06-D3(BJ)": 3.71}, "band_edges_from_the_vacuum_eV": {"r²SCAN+rVV10": {"highest_filled": -4.81, "lowest_empty": -2.89}, "HSE06-D3(BJ)": {"highest_filled": -5.58, "lowest_empty": -1.87}}, "dipole_e_Å": 0.0, "positions_Å": "Ni76 4.41 7.27 14.25; O123 4.41 7.30 12.20; O131 2.94 5.81 14.26; O138 2.94 8.74 14.26; O139 5.88 8.74 14.26; O142 5.88 5.81 14.26"}, {"state": "B(CH₃)₃", "formula": "BC₃H₉", "bonded_neighbours_Å": {"B1": "C10 1.57, C2 1.57, C6 1.57"}, "bader_charges_e": {"B1": 2.08, "C10": -0.67}}, {"state": "the surface with 1 B in place of its Ni atom, and 1 CH₃ adsorbed", "formula": "Ni₇₉BCH₃O₈₀", "other_starts_relaxed_by_dft_lie_higher_by_eV": [0.05], "bonded_neighbours_Å": {"B160": "O141 1.41, O138 1.41, C161 1.57"}, "bonds_that_tie_it_to_the_surface_Å": {"B160": [1.41, 1.41]}, "ligands'_bonds_to_metal_atoms_Å": ["CH₃: C161–B160 1.57"], "bader_charges_e": {"B160": 2.28, "C161": -0.68, "sum over the ligands": -0.69}, "moments_muB": {"cell": 2.0, "B160": 0.01, "sizes on the other Ni": "1.54 to 1.61"}, "gap_eV": {"r²SCAN+rVV10": 1.44, "HSE06-D3(BJ)": 3.42}, "band_edges_from_the_vacuum_eV": {"r²SCAN+rVV10": {"highest_filled": -4.55, "lowest_empty": -3.11}, "HSE06-D3(BJ)": {"highest_filled": -5.4, "lowest_empty": -1.99}}, "dipole_e_Å": 0.02, "positions_Å": "O138 5.81 8.48 14.34; O141 5.82 6.08 14.34; B160 5.36 7.28 14.92; C161 4.65 7.27 16.31; H162 4.08 6.36 16.49; H163 5.41 7.34 17.10; H164 3.98 8.13 16.43"}, {"state": "Ni(CH₃)₂", "formula": "NiC₂H₆", "other_starts_relaxed_by_dft_lie_higher_by_eV": [0.15], "bonded_neighbours_Å": {"Ni1": "C2 1.81, C6 1.81"}, "bader_charges_e": {"Ni1": 0.37, "C2": -0.18, "C6": -0.18}, "homo_lumo_gap_eV": {"r²SCAN+rVV10": 1.86, "HSE06-D3(BJ)": 3.78}, "positions_Å": "Ni1 8.78 7.09 8.49; C2 8.31 8.09 7.06; H3 8.69 7.45 6.24; H4 7.23 8.21 6.97; H5 8.82 9.06 7.04; C6 8.25 7.99 9.97; H7 8.59 7.29 10.75; H8 8.76 8.95 10.08; H9 7.17 8.11 10.02"}]}, "run_times": ["r²SCAN+rVV10 relaxation in our DFT code, with the learned potential PET-MAD choosing the steps, 3 runs (160 to 164 atoms): 346 to 795 s each on 16 vCPUs (AMD EPYC, Intel Xeon).", "r²SCAN+rVV10 single point in our DFT code, with a search for lower electronic states, 3 runs (160 to 164 atoms): 182 to 485 s each on 16 vCPUs (AMD EPYC, Intel Xeon).", "search for low forms with the learned potential PET-MAD and D3(BJ), 4 runs (161 to 164 atoms): 1,898 to 4,069 s each on 16 vCPUs (AMD EPYC).", "search for low forms with the learned potential PET-MAD and D3(BJ) (160 atoms): 2,071 s on 32 vCPUs (AMD EPYC).", "rev-vdW-DF2 single point in our DFT code, with a search for lower electronic states, 2 runs (160 to 164 atoms): 80 to 119 s each on 16 vCPUs (AMD EPYC).", "RPBE single point in our DFT code, with a search for lower electronic states, 2 runs (160 to 164 atoms): 66 to 187 s each on 16 vCPUs (AMD EPYC, Intel Xeon).", "HSE06-D3(BJ) single point in our DFT code, with a search for lower electronic states (160 atoms): 31 s on one H200.", "ωB97M-V single point in our DFT code, with a search for lower electronic states (160 atoms): 80 s on one H200.", "search for a molecule's low forms with the learned potential OrbMol-v2, 2 runs (9 to 13 atoms): 21 to 57 s each on 8 vCPUs (AMD EPYC).", "r²SCAN+rVV10 relaxation of a molecule in our DFT code, with the learned potential OrbMol-v2 choosing the steps, 3 runs (9 to 13 atoms): 19 to 233 s each on 16 vCPUs (AMD EPYC).", "r²SCAN+rVV10 single point of a molecule in our DFT code, with a search for lower electronic states, 3 runs (9 to 13 atoms): 42 to 207 s each on 8 vCPUs (AMD EPYC).", "rev-vdW-DF2 single point of a molecule in our DFT code, with a search for lower electronic states, 2 runs (9 to 13 atoms): 24 to 41 s each on 8 vCPUs (AMD EPYC).", "RPBE single point of a molecule in our DFT code, with a search for lower electronic states, 2 runs (9 to 13 atoms): 14 to 34 s each on 8 vCPUs (AMD EPYC).", "HSE06-D3(BJ) single point of a molecule in our DFT code, with a search for lower electronic states, 2 runs (9 to 13 atoms): 39 to 119 s each on 8 vCPUs (AMD EPYC).", "a run of our DFT code that needed more memory, 2 runs (9 to 13 atoms): 47 to 163 s each on 8 vCPUs (AMD EPYC).", "ωB97M-V single point of a molecule in our DFT code, with a search for lower electronic states, 2 runs (9 to 13 atoms): 16 to 29 s each on one H200.", "anneals by molecular dynamics, and relaxations with a learned potential, and not DFT (164 atoms): 96 s on one shared H100.", "HSE06-D3(BJ) single point in our DFT code, with a search for lower electronic states (164 atoms): 40 s on one H100.", "ωB97M-V single point in our DFT code, with a search for lower electronic states (164 atoms): 96 s on one H100."]}